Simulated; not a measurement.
{"defect": "a dangling bond on Si, backed by three N", "passivant": "P in place of the Si", "place": "1.0 Å into the amorphous Si₃N₄ from interface 2, the N face, (000-1), of Al₀.₂₅Ga₀.₇₅N under Si₃N₄", "stack": "Si₃N₄ on the polar faces of Al₀.₂₅Ga₀.₇₅N", "series": ["one dangling bond's passivants (at H168, a dangling bond on Si, backed by three N) in a stack of Si₃N₄ on the polar faces of Al₀.₂₅Ga₀.₇₅N, by the passivant", "P in place of the Si on the dangling bonds in a stack of Si₃N₄ on the polar faces of Al₀.₂₅Ga₀.₇₅N", "P in place of the X (X is the site's own atom), at the dangling bond that H168 leaves in a stack of Si₃N₄ on the polar faces of Al₀.₂₅Ga₀.₇₅N, and in stacks of the same bonding, by the channel's share of Al"], "model": "The clean cell has 292 atoms and is 11.5 × 11.5 Å in the plane. It repeats 12 Å of Al₀.₂₅Ga₀.₇₅N and 11 Å of amorphous Si₃N₄, with no vacuum. In the plane the Al₀.₂₅Ga₀.₇₅N has r²SCAN's lattice constant of GaN (a = 3.184 Å). About a quarter of each plane's cations are Al, at random, but its band edges are an ordered alloy's. The film is one small network of about 3.0 g/cm³, which stands in for the glass. 10% of its atoms are H, which its band edges and permittivity leave out. Interface 1 has ten Ga–N and three Al–N bonds to the film. Interface 2 has seven N–Si bonds to the film, with three threefold N atoms left unbonded to it. Both faces' bonding was chosen by counting electrons, to fill every bond and to offset the crystal's polarisation. In r²SCAN the highest filled level, which lies mostly on N in the film, is 0.5 eV over the channel's valence edge. The cell has one twofold N atom, five fourfold N atoms and one fivefold Si atom. The cell has the bonds of a model of Si₃N₄ on the polar faces of GaN. That is one of 48 networks that were annealed by switching bonds under a model of springs, with 21 H atoms on chosen sorts of site. The learned potential PET-MAD relaxed the lowest, and r²SCAN chose among eight for a low energy, a clean gap, a small field in the channel and a usual density. The cell was aged until 47 anneals and pushes with PET-MAD proposed nothing that r²SCAN put 0.01 eV lower. r²SCAN then relaxed its atoms and its period. A real interface has many local structures, and this is only one.", "method": "Plane-wave PAW DFT in our DFT code, with waves that fade out about a cutoff of 510 eV and end at 561, the one k-point (¼, ¼, ¼) and 0.01 eV of Gaussian smearing. The meta-GGA r²SCAN and the screened hybrid HSE06 each relaxed all the atoms, at a fixed lattice. The learned potential PET-MAD, which knows no charge, relaxed 12 starts of the bare defect and 15 with the passivant, and proposed their forms. Rough neutral single points, and then the relaxed states' orbitals, suggested which charges could be stable with the Fermi level between about 0.0 and 5.0 eV on HSE06's scale below. No charge past ±4 was tried, nor past ±2 in a cell that differs from the clean one only by an O atom or an added H. r²SCAN relaxed the likeliest forms, and any that were built by rule, with the charge +1, 0 or −1 when bare and +2, +1, 0, −1 or −2 with the passivant. HSE06 relaxed the lowest of them, and further starts. Each charge's lowest state was then solved again with a free spin and a search for lower electronic states. A charge counts only if it stays at the defect, and its periodic images are removed by this study's own solution of Komsa and Pasquarello's model for layered dielectrics. The single points are only of the charges that HSE06 holds. So small a cell can't show a shallow level. A layer's band edges are calculated apart, in the same functional on a k-mesh, and lined up by the potential at its inner atoms. They are the bulk material's, and lack a thin layer's confinement, though a monolayer's are those of the lone sheet. A crystal's have r²SCAN's shift from spin–orbit coupling, which nothing else has, and a glass's lie in the tails of its bands. No energy has vibrations or temperature.", "known_errors": "Against 10 measured activation energies of H₂'s reaction with dangling bonds and of the H's loss, with zero-point terms, HSE06 was 0.35 eV off on average (16% of their size). That missed our marks, but beat predicting no change between like cases. The others' mean misses were: HISS 0.36 eV (17%), r²SCAN 0.39 eV (18%). At the Si and Ge of a channel, its barriers counted from H₂ in the gas were on average 0.33 eV too low (21%), and its energies to free an H atom 0.48 eV too high (18%). Some of the measured barriers count from H₂ dissolved in the oxide, which could move that first error by 0.1 eV (6%) either way. Those are all in Si, SiGe, SiC or SiO₂, and no other material's, passivant's or step's energy was checked. r²SCAN's anharmonic X–H stretches were on average 2.6% from 12 measured ones, some of them on free surfaces. That failed our check, as it did no better between like cases than predicting no change. Against 10 measured levels of dangling bonds at Si and SiC under SiO₂, HSE06 was 0.58 eV off on average (28% of the gap). That failed our check, as it did no better between like cases than predicting no change. On Si its +1/0 levels were on average 0.31 eV too low (28%), and its 0/−1 levels 0.13 eV too high (12%). On SiC those of a C adatom over a second-layer C, which may not be the measured centre, were 2.01 eV too high (62%). On the hollow site, which was tried afterwards, its +1/0 level was 0.43 eV too low (13%), and its 0/−1 level 0.92 eV too high (28%). Against 46 measured levels of main-group defects in bulk crystals, placed in the middle of such stacks' channels, HSE06 gave a value for 43, and was 0.13 eV off on average (7% of the gap). That missed our marks, but beat predicting no change between like cases. Against 24 measured levels of transition metals placed likewise, HSE06 was 0.18 eV off on average (13% of the gap). That passed our check. Against 9 measured levels in insulators, which are less surely assigned, HSE06 gave a value for 7, and was 0.54 eV off on average (8% of the insulator's calculated gap), mostly too low. That missed our marks, but beat predicting no change between like cases. Against 36 measured valence offsets at insulators, HSE06 was 0.73 eV off on average (36% of their size), mostly too low. That missed our marks, but beat predicting no change between like cases. HSE06's isotropic hyperfine couplings were a median of 22% from 9 measured ones. That missed our marks, but beat predicting no change between like cases. This stack's HSE06 barrier for holes from Al₀.₂₅Ga₀.₇₅N into amorphous Si₃N₄, at its (0001) face, is 0.83 eV (19% of the latter layer's calculated gap) under one laboratory's measurement. This stack's HSE06 barrier for electrons from Al₀.₂₅Ga₀.₇₅N into amorphous Si₃N₄, at its (0001) face, is 0.70 eV (94%) over one laboratory's measurement. At the nitride's K centre (a dangling bond on Si with three N behind it), HSE06 had the neutral's spin on that Si, as measured, at 6 of 6 sites, and the measured negative U at 2 of 6 sites (with no value at 1). The mean of its two levels was 1.22 eV too low (27% of the gap). This is no independent check. A 4×4 k-mesh moved r²SCAN's formation energies of seven defects by up to 0.03 eV (about 1%) in a stack on Si that is 12 Å wide, and a Si vacancy's by 0.18 eV (about 5%) in one of 11 Å. The search for forms had one round unless the method says two, and it can miss a lower one, above all in a glass. After one round, a harder search put some charge over 0.1 eV lower in r²SCAN in 18 of 70 random defects, by 0.55 eV on average (19% of those formation energies) and up to 1.3. After two, a third round did so in 8 of 50 others, by 0.47 eV on average (23% of those formation energies) and up to 1.0. A state with fewer than two unpaired electrons had our DFT code's light search for lower electronic states, and its standard one lowered none of 180 such states. In 139 defects, VASP's r²SCAN levels on the same structures differed by 0.02 eV on average (0.8% of the first layer's HSE06 gap). In 73 cases drawn at random, a wider search from another seed found a passivated form over 0.1 eV lower in r²SCAN for 21, by up to 3.44 eV (74% of its binding energy). In 69 cases, VASP's r²SCAN binding energy on the same structures differed by 0.03 eV on average (0.5%).", "notes": ["Where a charge has rebonded, that goes into its binding and reaction energies too.", "In HSE06 the valence band of amorphous Si₃N₄ reaches into the gap of Al₀.₂₅Ga₀.₇₅N, to 0.53 eV, so a level or a Fermi level under that lies in that band.", "With the passivant: In HSE06's charge +2 every held start rebonded, so that the defect left the site at which it was made, or spread into the glass. A level to a charge that stayed includes that rearrangement, which needn't be undone when the carrier returns.", "With the passivant: A level within about 1 eV of an edge of amorphous Si₃N₄ may be that of a carrier which the glass traps by itself, beside the defect.", "With the passivant: At a level outside the gap of Al₀.₂₅Ga₀.₇₅N, one of the two charges would in time give its carrier to those bands. It stays at the defect here, since this thin cell's gap is wider or its own atoms hold it."], "conventions": "Edges, levels and orbitals count from each functional's own valence edge of Al₀.₂₅Ga₀.₇₅N, where that layer comes nearest to the bare defect. A built-in field makes that edge vary with depth, which moves any energy that changes the charge. A binding energy is what it takes to remove the passivant, and a reaction energy is negative where passivation gives energy off. A solid element has its r²SCAN structure, a dense k-mesh, and no spin unless it's Cr, Mn, Fe, Co or Ni. An energy at an edge or at mid-gap has the Fermi level there in Al₀.₂₅Ga₀.₇₅N, and each defect in its lowest held charge. Atoms keep their numbers in the clean stack, added ones follow those, and z runs across the layers. Each near atom is at its periodic image nearest the defect, so a bond may cross the cell's edge. An IAO charge is an atom's charge in our DFT code's intrinsic atomic orbitals.", "band_edges_eV": {"HSE06": {"Al₀.₂₅Ga₀.₇₅N": {"valence": 0.0, "conduction": 3.72}, "amorphous Si₃N₄": {"valence": 0.53, "conduction": 4.98}}, "HISS": {"Al₀.₂₅Ga₀.₇₅N": {"valence": 0.0, "conduction": 4.6}, "amorphous Si₃N₄": {"valence": 0.49, "conduction": 5.76}}, "TASK": {"Al₀.₂₅Ga₀.₇₅N": {"valence": 0.0, "conduction": 3.68}, "amorphous Si₃N₄": {"valence": 0.62, "conduction": 5.13}}, "r²SCAN": {"Al₀.₂₅Ga₀.₇₅N": {"valence": 0.0, "conduction": 2.9}, "amorphous Si₃N₄": {"valence": 0.61, "conduction": 4.17}}, "G₀W₀ from HSE06, in the bulk crystal, on HSE06's scale, with no like correction to the defect's levels": {"known_error": "G₀W₀'s edges aren't shown to be better than the hybrids'. It has no vertex terms or vibrations, its gap of Si is 1.41 eV, or 26% over the 1.12 measured at room temperature, and a start from r²SCAN made seven crystals' gaps 6 to 15% narrower.", "Al₀.₂₅Ga₀.₇₅N": {"valence": -0.83, "conduction": 3.66}}}, "reaction_energy_at_mid-gap_eV": {"exchanging atoms with black P and Si": {"HSE06": 2.09, "HISS": 2.13, "r²SCAN": 1.94}}, "effect on the gap of Al₀.₂₅Ga₀.₇₅N": {"bare, it has a deep level in the gap; with the passivant, it has a deep level in the gap, with a charge that has rebonded": ["HSE06", "HISS", "TASK", "r²SCAN"]}, "lowest_held_charges_as_the_Fermi_level_rises_through_that_gap": {"bare": {"HSE06": ["+1", "0", "−1"], "HISS": ["+1", "0", "−1"], "TASK": ["+1", "0", "−1"], "r²SCAN": ["+1", "0"]}, "passivated": {"HSE06": ["+2", "0", "−1"], "HISS": ["+2", "0", "−1", "−2"], "TASK": ["+2", "0", "−1", "−2"], "r²SCAN": ["+2", "0"]}}, "charge_transition_levels_eV": {"bare": {"+1/0": {"HSE06": 3.23, "HISS": 3.58, "TASK": 2.84, "r²SCAN": 2.54}, "0/−1": {"HSE06": 3.44, "HISS": 4.03, "TASK": 3.32, "r²SCAN": 2.93}}, "passivated": {"+2/+1, which are never the lowest together in HSE06": {"HSE06": 2.07, "HISS": 2.43, "TASK": 1.52, "r²SCAN": 1.33}, "+2/0": {"HSE06": 1.83, "HISS": 2.25, "TASK": 1.4, "r²SCAN": 1.21}, "+1/0, which are never the lowest together in HSE06": {"HSE06": 1.6, "HISS": 2.06, "TASK": 1.28, "r²SCAN": 1.09}, "0/−1": {"HSE06": 3.64, "HISS": 3.98, "TASK": 3.45, "r²SCAN": 2.96}, "−1/−2": {"HSE06": 3.85, "HISS": 4.38, "TASK": 3.68, "r²SCAN": 3.36}}}, "agreement_of_the_functionals": {"all_give_the_reaction_with_the_elements_one_sign": true}, "bare_at_mid-gap_in_HSE06": [{"charge": "+1", "net_spin_moment_mu_B": 0, "atoms": [{"atom": "Si167", "bonds_angstrom": {"N259": 1.722, "N248": 1.753, "N8": 1.784, "N7": 1.938}, "bond_angles_degrees": [94.6, 105.6, 111.0, 113.3, 114.6, 116.6], "iao_charge": 1.46, "iao_charge_in_the_clean_stack": 1.28}], "new_bonds_angstrom": {"N7–Si167": 1.94}, "largest_move_of_a_host_atom_angstrom": {"within 5 Å": 1.27, "beyond": 0.14}, "included_correction_for_periodic_images_eV": 0.1}], "passivated_in_HSE06": [{"charge": "+2", "net_spin_moment_mu_B": 0, "atoms": [{"atom": "P293", "bonds_angstrom": {"N259": 1.647, "N248": 1.677, "N8": 1.705, "N7": 1.713}, "bond_angles_degrees": [98.0, 105.9, 109.7, 113.2, 113.4, 116.1], "iao_charge": 1.77}, {"atom": "N7", "bonds_angstrom": {"P293": 1.713, "Ga20": 1.973, "Ga25": 2.011}, "bond_angles_degrees": [83.3, 114.7, 116.2], "iao_charge": -0.94, "iao_charge_in_the_clean_stack": -0.92}, {"atom": "Ga19", "bonds_angstrom": {"N34": 1.881, "N14": 1.89, "N12": 1.909}, "bond_angles_degrees": [105.3, 114.7, 117.0], "iao_charge": 0.92, "iao_charge_in_the_clean_stack": 0.86}], "new_bonds_angstrom": {"N7–P293": 1.71, "N8–P293": 1.7, "N248–P293": 1.68, "N259–P293": 1.65}, "broken_bonds_angstrom": {"N7–Ga19": 2.71}, "largest_move_of_a_host_atom_angstrom": {"within 5 Å": 0.7, "beyond": 0.09}, "included_correction_for_periodic_images_eV": 0.38}, {"charge": "+1", "net_spin_moment_mu_B": 1, "atoms": [{"atom": "P293", "bonds_angstrom": {"N259": 1.654, "N8": 1.666, "N248": 1.711}, "bond_angles_degrees": [111.1, 112.0, 115.9], "iao_charge": 1.39}], "new_bonds_angstrom": {"N8–P293": 1.67, "N248–P293": 1.71, "N259–P293": 1.65}, "largest_move_of_a_host_atom_angstrom": {"within 5 Å": 0.14, "beyond": 0.08}, "hirshfeld_spins": {"P293": 0.5, "N248": 0.11, "N259": 0.1, "N8": 0.1}, "hyperfine_couplings_MHz": [{"atom": "P293", "isotope": "P-31", "isotropic": 1955.7, "principal_values": [1782.5, 1788.2, 2296.3]}, {"atom": "N248", "isotope": "N-14", "isotropic": 24.8, "principal_values": [18.5, 18.6, 37.3]}, {"atom": "N259", "isotope": "N-14", "isotropic": 22.8, "principal_values": [16.7, 17.0, 34.8]}, {"atom": "N8", "isotope": "N-14", "isotropic": 19.4, "principal_values": [13.5, 13.9, 30.9]}], "localised_orbitals": [{"eV": 2.64, "spin": "down", "filling": 0.0, "share_on_the_near_atoms": 0.9, "largest_shares": {"P293": 0.46, "N248": 0.11, "N259": 0.1, "N8": 0.09}}], "included_correction_for_periodic_images_eV": 0.1}, {"charge": "0", "net_spin_moment_mu_B": 0, "atoms": [{"atom": "P293", "bonds_angstrom": {"N8": 1.748, "N259": 1.752, "N248": 1.878}, "bond_angles_degrees": [102.5, 103.7, 107.5], "iao_charge": 0.99}], "new_bonds_angstrom": {"N8–P293": 1.75, "N248–P293": 1.88, "N259–P293": 1.75}, "largest_move_of_a_host_atom_angstrom": {"within 5 Å": 0.08, "beyond": 0.04}, "localised_orbitals": [{"eV": 0.88, "spin": "both", "filling": 1.0, "share_on_the_near_atoms": 0.8, "largest_shares": {"P293": 0.34, "N248": 0.12, "N259": 0.11, "N8": 0.09}}], "included_correction_for_periodic_images_eV": 0.0, "near_atoms_angstrom": {"P293": [0.0, 0.0, 0.0], "N8": [0.1, -0.14, 1.74], "N259": [-1.11, -1.28, -0.46], "N248": [1.63, -0.61, -0.71], "Si195": [-0.78, -1.55, -2.13], "N273": [-0.27, -0.01, -2.73], "Si189": [1.42, -0.86, -2.45], "Al23": [-1.23, 1.13, 2.46], "Ga26": [1.84, 0.43, 2.45], "Ga20": [-0.29, -1.97, 2.39], "H163": [-0.71, 2.93, 0.9], "Si219": [3.25, -0.53, -0.07], "Si188": [-2.25, -2.51, 0.14], "H174": [2.26, 2.39, 0.92], "N11": [-0.74, 2.89, 1.92], "N5": [-2.89, 0.66, 1.97], "N235": [0.71, -2.43, -2.54]}}, {"charge": "−1", "net_spin_moment_mu_B": 1, "atoms": [{"atom": "P293", "bonds_angstrom": {"N259": 1.714, "N8": 1.798}, "bond_angles_degrees": [106.6], "iao_charge": 0.66}, {"atom": "Si189", "bonds_angstrom": {"N248": 1.626, "N235": 1.671, "N257": 1.718, "N179": 2.102}, "bond_angles_degrees": [76.0, 103.1, 112.6, 118.7, 120.0, 126.2], "iao_charge": 1.43, "iao_charge_in_the_clean_stack": 1.46}, {"atom": "N273", "bonds_angstrom": {"Si195": 1.652, "Si227": 1.657}, "bond_angles_degrees": [139.6], "iao_charge": -1.16, "iao_charge_in_the_clean_stack": -1.07}], "new_bonds_angstrom": {"N8–P293": 1.8, "N179–Si189": 2.1, "N259–P293": 1.71}, "broken_bonds_angstrom": {"Si189–N273": 3.35}, "largest_move_of_a_host_atom_angstrom": {"within 5 Å": 1.27, "beyond": 0.35}, "hirshfeld_spins": {"P293": 0.61}, "hyperfine_couplings_MHz": [{"atom": "P293", "isotope": "P-31", "isotropic": 176.2, "principal_values": [-128.1, -95.2, 751.8]}, {"atom": "N248", "isotope": "N-14", "isotropic": 10.3, "principal_values": [9.4, 9.4, 12.0]}, {"atom": "N259", "isotope": "N-14", "isotropic": 2.9, "principal_values": [-0.8, -0.1, 9.8]}, {"atom": "N5", "isotope": "N-14", "isotropic": 6.9, "principal_values": [5.7, 5.8, 9.4]}], "localised_orbitals": [{"eV": 1.44, "spin": "up", "filling": 1.0, "share_on_the_near_atoms": 0.65, "largest_shares": {"N273": 0.47, "N283": 0.13}}, {"eV": 1.51, "spin": "down", "filling": 1.0, "share_on_the_near_atoms": 0.69, "largest_shares": {"N273": 0.48, "N283": 0.12, "P293": 0.07}}, {"eV": 2.64, "spin": "up", "filling": 1.0, "share_on_the_near_atoms": 0.9, "largest_shares": {"P293": 0.52, "N259": 0.1}}, {"eV": 4.88, "spin": "down", "filling": 0.0, "share_on_the_near_atoms": 0.8, "largest_shares": {"P293": 0.49}}], "included_correction_for_periodic_images_eV": 0.14}, {"charge": "−2", "net_spin_moment_mu_B": 0, "atoms": [{"atom": "P293", "bonds_angstrom": {"N259": 1.817, "N8": 1.868}, "bond_angles_degrees": [103.2], "iao_charge": 0.17}, {"atom": "Si189", "bonds_angstrom": {"N235": 1.655, "N248": 1.675, "N257": 1.718, "N179": 1.944}, "bond_angles_degrees": [80.5, 106.9, 111.5, 117.5, 119.3, 119.6], "iao_charge": 1.49, "iao_charge_in_the_clean_stack": 1.46}, {"atom": "N273", "bonds_angstrom": {"Si195": 1.655, "Si227": 1.655}, "bond_angles_degrees": [139.7], "iao_charge": -1.16, "iao_charge_in_the_clean_stack": -1.07}], "new_bonds_angstrom": {"N8–P293": 1.87, "N179–Si189": 1.94, "Si221–N248": 1.87, "Si223–N250": 2.11, "N259–P293": 1.82}, "broken_bonds_angstrom": {"Si189–N273": 3.57}, "largest_move_of_a_host_atom_angstrom": {"within 5 Å": 1.89, "beyond": 0.59}, "localised_orbitals": [{"eV": 1.82, "spin": "both", "filling": 1.0, "share_on_the_near_atoms": 0.73, "largest_shares": {"N273": 0.5, "N283": 0.1, "P293": 0.08}}, {"eV": 3.83, "spin": "both", "filling": 1.0, "share_on_the_near_atoms": 0.87, "largest_shares": {"P293": 0.55, "N259": 0.09}}], "included_correction_for_periodic_images_eV": 0.49}], "higher_forms_with_the_passivant": {"charge 0": {"r²SCAN": [{"eV_higher": 0.37, "net_spin_moment_mu_B": 0, "new_bonds_angstrom": {"N8–P293": 1.72, "N259–P293": 1.65}, "broken_bonds_angstrom": {"Si189–N273": 3.2}}]}, "charge −1": {"r²SCAN": [{"eV_higher": 0.71, "net_spin_moment_mu_B": 1, "new_bonds_angstrom": {"N8–P293": 1.79, "Si223–N250": 1.99, "N248–P293": 1.77}}]}, "charge −2": {"r²SCAN": [{"eV_higher": 0.47, "net_spin_moment_mu_B": 0, "new_bonds_angstrom": {"N5–Al50": 2.27, "N8–P293": 1.88, "N179–Si189": 2.11, "Si223–N250": 2.23, "N259–P293": 1.8}, "broken_bonds_angstrom": {"Si189–N273": 3.36}}, {"eV_higher": 0.91, "net_spin_moment_mu_B": 0, "new_bonds_angstrom": {"N8–P293": 1.91, "Si223–N250": 1.97, "N248–P293": 1.8}}]}}, "run_times": ["r²SCAN relaxation in our DFT code, 23 runs (291 to 292 atoms): 58 to 933 s each on 16 vCPUs (AMD EPYC, Intel Xeon, Intel Xeon 6975P-C).", "search of the defect's forms with the learned potential PET-MAD, 2 runs (291 atoms): 281 to 282 s each on 16 vCPUs (AMD EPYC, Intel Xeon).", "r²SCAN single point with a search for lower states in our DFT code, 9 runs (291 to 292 atoms): 137 to 534 s each on 16 vCPUs (AMD EPYC, Intel Xeon).", "r²SCAN rough single points on the proposed forms in our DFT code, 3 runs (291 atoms): 100 to 137 s each on 16 vCPUs (AMD EPYC, Intel Xeon).", "HSE06 relaxation in our DFT code, 4 runs (291 to 292 atoms): 342 to 1,406 s each on 16 vCPUs (AMD EPYC, Intel Xeon).", "HSE06 single point with a search for lower states in our DFT code, 4 runs (291 to 292 atoms): 37 to 44 s each on one H200.", "HSE06 relaxation in our DFT code, 3 runs (291 atoms): 22 to 30 s each on one H200.", "HISS single point with a search for lower states in our DFT code, 4 runs (291 to 292 atoms): 51 to 62 s each on one H200.", "TASK single point with a search for lower states in our DFT code, 9 runs (291 to 292 atoms): 134 to 357 s each on 16 vCPUs (AMD EPYC, AMD EPYC 9755, Intel Xeon, Intel Xeon 6975P-C).", "HSE06 relaxation in our DFT code, 2 runs (291 atoms): 447 to 736 s each on 32 vCPUs (AMD EPYC, Intel Xeon).", "HSE06 single point with a search for lower states in our DFT code, 5 runs (291 atoms): 698 to 2,581 s each on 32 vCPUs (AMD EPYC, Intel Xeon).", "HISS single point with a search for lower states in our DFT code, 5 runs (291 atoms): 714 to 1,341 s each on 32 vCPUs (AMD EPYC, Intel Xeon)."]}